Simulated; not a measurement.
{"formula": "TaW", "space_group": "Cmmm", "property": "surface energy and work function", "of": {"face": "(0 1 0)", "termination": "TaW, with TaW at 2.30 Å beneath it as cut"}, "method": {"name": "r²SCAN on a slab", "program": "dft", "known_error": "In our r²SCAN tests, work functions were 0.2 eV too low on average and up to 0.7 (37 faces of 16 crystals), and five elements' mean surface energies within 21% of measurement; compounds' are untested."}, "notes": ["The surface stress is rough: in our test on one face of a metal, it went from 0.8 to 1.9 N/m with the mesh and the thickness.", "The cut breaks 27.4 Ta–W (3.23 Å), 13.7 Ta–Ta (2.81 Å) and 13.7 W–W (2.81 Å) bonds per nm², for the two new faces together.", "The slab is bare and stoichiometric. A learned potential (PET-OMat) chose its cut and starting positions, from which r²SCAN relaxed it. A reconstruction may have been missed, and no other thickness was tried.", "The values leave out spin–orbit coupling."], "values": {"surface_energy_J_per_m2": 2.95, "work_function_eV": 4.87, "tensile_surface_stress_averaged_over_directions_N_per_m": 3.5, "outer_atoms_move_out_from_slab_middle_A": {"Ta": 0.01, "W": -0.16}}, "structure": {"cell": {"a": 3.226, "b": 4.607, "c": 4.518}, "sites": [["Ta", "2a", 0, 0, 0], ["W", "2c", 0.5, 0, 0.5]], "relaxed_in": "r²SCAN", "starting_structure": "a calculated one from the Materials Project", "slab": {"atoms": 14, "thickness_A": 16.1, "surface_cell": {"a": 3.23, "b": 4.52, "gamma": 90.0}}}, "ground_state": {"method": "r²SCAN", "program": "dft", "energy_above_hull_meV_per_atom": 46, "magnetic_order": "none"}, "notes_on_the_results": {"notes": ["The remaining notes are on the crystal's structure and ground state.", "The crystal lies 46 meV per atom above another structure of this formula, one from OQMD in space group Imma."]}, "run_times": {"this_property": ["The learned potential PET-OMat, first guess at the structure, which DFT may not use (2 atoms): 7 s on 4 vCPUs (Intel Xeon).", "The learned potential PET-OMat, screening and relaxations of candidate slabs, 3 runs (at most 112 atoms): from 19 s (1 face) to 57 s (12 faces) on 16 vCPUs (AMD EPYC), summing to 1.7 min.", "r²SCAN relaxation in a fixed cell, 3 runs (cell with vacuum): from 40 s (6 atoms, 169 k-points, 4 steps) to 1.9 min (14 atoms, 96 k-points, 6 steps) on 4 vCPUs, summing to 3.5 min.", "r²SCAN relaxation in a fixed cell (12 atoms, 104 k-points, cell with vacuum, 6 steps): 21 s on 16 vCPUs (AMD EPYC).", "r²SCAN single point, 7 runs: from 11 s (2 atoms, 6,000 k-points) to 1.9 min (24 atoms, 120 k-points, cell with vacuum) on 4 vCPUs, summing to 4.5 min.", "r²SCAN single point (12 atoms, 240 k-points, cell with vacuum): 20 s on 16 vCPUs (AMD EPYC).", "Together these used 70 vCPU-minutes.", "These runs were for 4 cuts of its faces together."]}}